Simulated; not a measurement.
{"property": "migration barrier of a dopant or an impurity", "host": "Y2O3", "host_structure": "bixbyite", "guest": "Ti", "defect": "interstitial Ti", "charge": 4, "unpaired_electrons": 0, "choice_of_charge": "A rough first look in r²SCAN tried the charges +4, +3 and +2. This one was taken as the lowest of those over part of the gap. It needn't be the stable one at a given Fermi level.", "definition": "The highest point of the lowest path that was found on which the guest can travel without end in at least one direction, counted from the defect's lowest form (a form is a relaxed local minimum), at a fixed charge and spin. As for diffusion in equilibrium, the path needn't pass through that form, though a guest that starts there has to get out of it first. The guest may take a host atom's site while that atom stays beside it (within 3.3 Å for the lowest form, unless the path has a lower one, and about 4.7 Å on the way, or 0.3 Å more in the larger cell). It leaves out the energy to form the defect, and any trapping at others.", "method": "Plane-wave PAW DFT in our DFT code, on the host's r²SCAN lattice, with the supercell fixed and all atoms free. Forms were relaxed from many starts and joined by climbing-image elastic bands, in r²SCAN at 420 eV, in 80 sites with one mean-value k-point. The search then went on from its low forms and hops in 320 sites with the Γ point. In all it took 125 relaxations and 67 bands in r²SCAN. r²SCAN's barrier is from single points on the deciding structures, at 520 eV with one mean-value k-point. HSE06's adds to each of those the change from r²SCAN to HSE06 in the 80-site cell, where both relaxed the forms and the bands. HSE06 had no search of its own. The barrier has no spin polarisation. Single points at 420 eV, with the searches' k-points, then tested the lowest form and the highest saddle against r²SCAN's triplet and, if that lay under 2.5 eV above, against a start with opposite spins. Warnings about magnetism can come from those. A charged cell has a uniform background, and no correction, which would nearly cancel in a barrier. There is no zero-point, thermal, spin–orbit or added dispersion term.", "known_errors": "Against measured barriers of interstitials, r²SCAN missed 13 in covalent semiconductors, mostly silicon, by 0.11 eV on average (at worst 0.75 too low); 5 of H, Li and He in TiO₂, SnO₂ and In₂O₃ by 0.42 eV on average (at worst 1.15 too low); and 10 loosely measured ones, most in nitrides, by 0.43 eV on average (at worst 1.15 too low). HSE06 did about as well. None was of a halogen or in HfO₂, ZrO₂ or Al₂O₃, and a measured barrier can include trapping or be along a harder direction. The search can miss a lower form or path. A second one, with other random starts and twice the effort, moved 3 of 97 barriers by over 0.1 eV. VASP, on the same structures, came within 0.02 eV of 18 r²SCAN barriers of closed-shell defects in hosts with a gap, on average, and 0.11 at worst.", "doubts": ["Some of these results are doubtful; see the notes after them."], "migration_barrier_eV": {"r2SCAN": 1.83, "HSE06": 1.84}, "r2SCAN_barrier_is_for_travel": "in all three dimensions", "directions": {"about": "These are r²SCAN's as relaxed, and those by extent count from form A. Directions and planes are in the conventional cell, and stand for their equivalents, which together may span more dimensions than one path does. All but the lowest had a lighter search, and so are upper bounds.", "r2SCAN_barriers_by_extent_of_travel_eV": {"in all three dimensions": 1.83}}, "path": {"about": "Structures and energies here are r²SCAN's as relaxed, before the final single points, and energies count from form A. A letter stands for all of a form's copies by symmetry, and a hop may be taken either way. Up to five of the lowest forms are listed, with those on the path. Other atoms than those named may lie well off their sites.", "forms": {"A": {"r2SCAN_energy_eV": 0.0, "is": "Ti between the sites. Nearest to the guest are 4 O at 1.81 to 1.85 Å."}, "B": {"r2SCAN_energy_eV": 0.27, "is": "Ti between the sites. Nearest to the guest are 6 O at 1.98 to 1.99 Å."}, "C": {"r2SCAN_energy_eV": 0.28, "is": "Ti between the sites. Nearest to the guest are 3 O at 1.91 to 1.92 Å and 3 O at 2.14 to 2.15 Å."}, "D": {"r2SCAN_energy_eV": 0.62, "is": "Ti 0.6 Å from a site of Y, with a displaced Y atom 3.0 Å from it. Nearest to the guest are 4 O at 1.84 to 1.96 Å and 1 O at 2.22 Å."}, "E": {"r2SCAN_energy_eV": 0.78, "is": "Ti between the sites, with a displaced Y atom 3.0 Å from it. Nearest to the guest are 5 O at 1.82 to 2.06 Å."}}, "hops": [{"hop": 1, "between": ["A", "E"], "largest_moves": "Ti by 1.5 Å and Y by 1.4 Å", "r2SCAN_energies_along_it_eV": [0.0, 0.25, 1.12, 1.83, 1.33, 0.78], "is_the_highest": true}, {"hop": 2, "between": ["E", "C"], "largest_moves": "Ti by 1.1 Å and Y by 1.0 Å", "r2SCAN_energies_along_it_eV": [0.78, 0.93, 0.88, 0.76, 0.52, 0.35, 0.28]}], "a_sequence_of_hops_that_repeats": [1, 2, 2, 1], "at_the_highest_saddle": "Nearest to the guest are 4 O at 1.83 to 1.99 Å."}, "r2SCAN_as_relaxed_by_sites_in_the_supercell_eV": {"80": 2.32, "320": 1.83, "80, for the larger cell's form and saddle": 2.35}, "structures": {"about": "The cells are the host's r²SCAN ones. The atoms are those within 4.5 Å of the guest, in Å from it, as r²SCAN relaxed them. The saddle needn't lie beside the lowest form.", "space_group": "Ia-3 (206)", "conventional_cell_ang": [[10.609, 0.0, 0.0], [0.0, 10.609, 0.0], [0.0, 0.0, 10.609]], "supercell_ang": [[-10.609, 10.609, 10.609], [10.609, -10.609, 10.609], [10.609, 10.609, -10.609]], "lowest_form": ["Ti 0.00 0.00 0.00", "O -0.95 -1.14 1.04", "O 0.95 -1.14 -1.04", "O 1.21 0.85 1.11", "O -1.21 0.85 -1.11", "O 1.36 1.65 -1.48", "O -1.36 1.65 1.48", "Y 0.00 2.80 0.00", "Y 2.94 0.24 -0.38", "Y -2.94 0.24 0.38", "Y 0.11 0.29 -2.97", "Y -0.11 0.30 2.98", "Y 0.00 -3.07 0.00", "O 1.31 -1.24 3.70", "O -1.32 -1.24 -3.70", "O 3.84 -0.80 1.28", "O -3.84 -0.80 -1.28", "O 1.37 -3.65 1.63", "O -1.37 -3.65 -1.63", "Y 2.36 -2.54 -2.70", "Y -2.36 -2.54 2.70", "O 3.90 -1.29 -1.61", "O -3.90 -1.29 1.61", "O 1.57 -0.89 -4.03", "O 1.12 4.09 1.22", "O -1.12 4.09 -1.22", "O -1.57 -0.89 4.03"], "highest_saddle": ["Ti 0.00 0.00 0.00", "O 0.95 1.30 -0.87", "O 1.16 -0.36 1.38", "O -1.41 -0.38 -1.21", "O -0.84 1.43 1.10", "O 0.68 -2.04 -0.78", "O -1.69 -0.97 1.52", "Y -0.78 -2.75 0.65", "Y -2.86 0.84 0.14", "Y -0.52 1.17 -2.73", "Y 2.92 0.74 0.30", "Y -0.32 0.35 3.05", "O -1.92 2.39 -1.23", "Y -0.43 3.45 0.17", "O 0.59 -0.46 -3.65", "O 3.54 -0.88 -1.10", "Y 2.19 -1.75 -2.66", "O 0.83 -3.42 1.93", "Y 2.39 -1.93 2.61", "O -1.94 -3.53 -0.96", "Y -3.11 -1.92 -2.11", "O 3.98 -0.53 1.78", "O 1.14 -0.86 4.18", "O -4.32 -0.40 -0.84"]}, "notes_on_the_results": {"doubts": ["r²SCAN's barrier changed by -0.51 eV from the smaller supercell to the larger, so it may not be converged in the cell's size."]}, "warnings_in_any_run_including_those_set_aside": {"cutoff_below_recommended": "The cutoff of 420 eV is below the recommended 500 eV.", "changed_orbitals": "An atom's p, d or f electrons moved to other orbitals or atoms between two SCF runs.", "neb_end_point": "The first end point is at least 1.787 eV higher than another geometry on the same side of the energy maximum, so the barrier from this end point is underestimated."}, "run_times": ["a first look at one charge, with several r²SCAN relaxations side by side, in our DFT code (81 atoms): 360 s on 16 vCPUs (AMD EPYC).", "a stretch of the search, which is many r²SCAN relaxations and elastic bands, in our DFT code, 2 runs (81 to 321 atoms): 4,051 to 5,543 s each on 16 vCPUs (AMD EPYC).", "r²SCAN single point, in our DFT code, 2 runs (81 atoms): 22 to 31 s each on 16 vCPUs (AMD EPYC).", "r²SCAN single point, at the higher cutoff and on the finer mesh, in our DFT code, 2 runs (321 atoms): 171 to 188 s each on 16 vCPUs (AMD EPYC).", "relaxations in r²SCAN and then in HSE06, in our DFT code (81 atoms): 97 s on 16 vCPUs (AMD EPYC).", "elastic bands in r²SCAN and then in HSE06, with their ends' relaxations, in our DFT code (81 atoms): 411 s on 16 vCPUs (AMD EPYC).", "HSE06 single point, in our DFT code (81 atoms): 68 s on 16 vCPUs (AMD EPYC).", "r²SCAN single points that test a closed shell against spin-polarised states, in our DFT code, 3 runs (81 to 321 atoms): 55 to 301 s each on 16 vCPUs (AMD EPYC)."]}